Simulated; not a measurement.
{"formula": "AlN", "space_group": "F-43m", "property": "the electronic and static permittivities, Born charges and optical vibrations at Γ", "method": {"name": "the dielectric response, starting from the crystal as relaxed in r²SCANh", "program": "our DFT code", "run_in": "r²SCANh", "as_run": ["Our DFT code calculated the response to a field and the vibrations at Γ by perturbation theory in r²SCANh, for the relaxed crystal."], "by_quantity": ["birefringence: r²SCANh, of the electrons alone, at long wavelengths; in size", "refractive index: r²SCANh, of the electrons alone, at long wavelengths"], "in_general": "Perturbation theory gives the electronic permittivity and, except in most magnets, the Born charges. Where it can't take the ground state's functional, another stands in. Harmonic vibrations give the ions' part. Against measurements, r²SCAN's electronic permittivity was typically 5% off (HSE06's 2%), at worst 31% high or 66% low, and the top frequency 3%. Across 120 crystals, r²SCAN's static permittivity was typically 4% off below 20, and 21% above. Our DFT code gives the electrons' response and force constants. A repeat uses VASP. Our own scripts take slopes where runs give only forces or Berry phases, impose symmetry and sum rules, find the modes, and apply Gonze and Lee's formulas."}, "notes": ["Our DFT code calculated the response to a field and the vibrations at Γ by perturbation theory in r²SCANh, for the relaxed crystal."], "structure": {"cell": {"a": 4.361}, "sites": [["Al", "4a", 0, 0, 0], ["N", "4c", 0.25, 0.25, 0.25]], "relaxed_in": "r²SCANh", "starting_structure": "a calculated one from the Materials Cloud three-dimensional crystals database, as copied in the data set Massive Atomic Diversity"}, "values": {"electronic_permittivity": 4.13, "static_permittivity": 7.9, "refractive_index": 2.033, "birefringence": 0, "lowest_optical_vibration_at_Γ_in_cm⁻¹": 670, "highest_vibration_at_Γ_without_the_longitudinal_shift_in_cm⁻¹": 670, "highest_vibration_at_Γ_with_the_longitudinal_shift_in_cm⁻¹": 924}, "notes_on_the_results": {"notes": ["Electronic permittivity ε∞, with the ions held: 4.13. Well below the gap and above the vibrations, the mean gives a refractive index of 2.033.", "Born charges in e, as means over directions: Al +2.55, N −2.55.", "Static permittivity, with the ions free and the cell held: 7.86. The ions' part comes from the vibration at 670 cm⁻¹, whose kinetic energy is 66% N and 34% Al.", "Optical vibrations at Γ, without the longitudinal shift, in cm⁻¹: 670* (×3). Those marked * are infrared-active. With the field that a long polar wave brings, the highest frequency in any direction is 924 cm⁻¹."]}, "run_times": {"this_calculation": ["Our DFT code, r²SCANh DFPT Γ-point phonons with their ground state (2 atoms, 432 k-points): 25 s on 16 vCPUs (Intel Xeon).", "Our DFT code, r²SCANh single point (2 atoms, 5×5×5 k-mesh): 5 s on 16 vCPUs (AMD EPYC).", "Our DFT code, r²SCANh DFPT permittivity and Born charges with their ground state, 2 runs (2 atoms): 3 s (5×5×5 k-mesh) and 6 s (432 k-points) on 16 vCPUs.", "Together these used 10 vCPU-minutes."]}}